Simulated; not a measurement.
{"formula": "Li2CdMnF6", "space_group": "R3", "property": "band gap", "method": {"name": "HSE06, without phonons or spin–orbit coupling", "program": "dft"}, "notes": ["Excitations within a partly filled d shell can absorb light far below this gap.", "Coordinates of k are in the reciprocal axes of the conventional cell.", "The remaining notes are on the crystal's structure and ground state.", "r²SCAN+U can choose the wrong magnetic order, or give one to a crystal that really has none."], "caution": "The crystal's structure or ground state is in some doubt; see the notes after the results.", "values": {"band_gap_eV": 4.16, "gap_type": "direct", "valence_top_at": "Γ", "conduction_bottom_at": "Γ", "least_direct_gap_eV": 4.16, "sizes_of_the_largest_moments_within_atomic_spheres_μB": {"Mn": 4.25}}, "structure": {"cell": {"a": 5.286, "c": 14.02}, "sites": [["Li", "3a", 0, 0, 0], ["Li", "3a", 0, 0, 0.497], ["Cd", "3a", 0, 0, 0.2147], ["Mn", "3a", 0, 0, 0.7098], ["F", "9b", 0.0108, 0.6402, 0.7667], ["F", "9b", 0.0165, 0.3948, 0.2696]], "relaxed_in": "r²SCAN+U (U = 1.7 eV on Mn)", "starting_structure": "a calculated one from the Alexandria database"}, "ground_state": {"method": "r²SCAN+U", "program": "dft", "energy_above_hull_meV_per_atom": 34, "band_gap_eV": 2.97, "magnetic_order": "ferromagnetic", "kind_of_order_is_decided_in_this_method": false}, "notes_on_the_results": {"notes": ["Both edges belong to the majority spin.", "The valence bands are as high at a point near k = (0, 0, 0.29), to within 0.01 eV.", "The remaining notes are on the crystal's structure and ground state.", "The magnetic order is undecided, since the lowest states are too close to rank with confidence.", "The gap depends on the order: in r²SCAN+U and on the same k-points, another state, with opposed spins and no net moment, has a gap that is 0.18 eV wider."], "on_the_method": {"known_error": "We have no test on such salts of divalent manganese, and in our tests on ten ionic halides without moments, to which it gave 4 to 6 eV, HSE06 was 1.1 to 2.6 eV narrower than the measured band gap."}}, "run_times": {"this_property": ["HSE06 single point with band energies (10 atoms, 4×4×4 k-mesh, bands at 2 k-points, spin-polarised): 40 s on 16 vCPUs (Intel Xeon)."]}}